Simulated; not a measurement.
{"step": "CHC* → CH* + C*", "face": "NiSi(010)", "about": "Part of a network of reactions for the thermal atomic layer deposition of NiSi on itself. The slab was cut from the crystal at rev-vdW-DF2's lattice (a = 5.156, b = 3.364, c = 5.600 Å), and is 6.7 Å thick, with its lowest 40% of atoms held and Ni and Si outermost. In rev-vdW-DF2 its surface energy is 16% above that of the lowest face that was tried, (111), at chemical potentials midway between those of the film's equilibria with its two neighbouring solids. In rev-vdW-DF2's tests of this slab with Cl, CO and an adatom, a finer k-mesh than the energies' moved an energy of adsorption by up to 0.01 eV (0.9%), a wider cell (where the site was the same) by 0.05 eV (3.9%), and more held layers by 0.03 eV (2.3%), where the percentages are of those energies' mean size. Large adsorbates in the wide cell also shift the top atoms sideways, by up to 0.5 Å, which those tests don't cover. ", "method": "Plane-wave PAW DFT in our DFT code. rev-vdW-DF2 made the structures and vibrations, from starts that learned potentials proposed, and r²SCAN+rVV10, optB88-vdW and RPBE are single points on those structures. optB88-vdW is close kin to rev-vdW-DF2, so their agreement shows little, and RPBE has no dispersion, so it binds large fragments too weakly. A star marks what is adsorbed. Each fragment is alone in its cell on a clean face, where a film that grows is crowded and rough. Energies are electronic, with no zero-point energy unless they say so. The slab is Ni40Si40, with its lowest 32 atoms held, in a cell of 1.16 nm² by 22.5 Å, with a dipole correction. Its k-mesh is 2×2 shifted for structures and 3×3 shifted for energies, which are extrapolated from a Gaussian smearing of 0.2 eV. Each energy had a search for lower electronic states. rev-vdW-DF2's also tested for a magnet, and the other methods have spin only where it found one. Wavenumbers are with the slab held still, so by the reduced mass the stretch of a bond to one of its atoms is too low, by up to about half where that atom is much the lighter. Reactants and products are each at their lowest found, and apart, from runs that aren't among those timed here. Atoms count as bonded within 1.22 times the sum of their covalent radii plus 0.1 Å, and hollows of different stacking aren't told apart.", "search": "The learned potential PET-MAD began 18 scans and 40 guesses with the bonds half made, and refined the lowest, which it also tried at 24 other places. Another learned potential climbed from 32 copies of the lowest tops. DFT tried 2 of the lowest paths, and a lower one may exist. Moves between sites and conformers are taken to be faster than the step. One calculator jumped between all these structures, which is the likely cause of any warning on its trajectory's energy.", "known_errors": ["Against 15 barriers of small molecules on Ru, Rh, Ir and NiAl, derived from measurements (three are those of functionals that match molecular beams, one of them RPBE), the mean absolute error was 0.41 eV (46% of the mean size) in rev-vdW-DF2, 0.50 (55%) in r²SCAN+rVV10, 0.35 (39%) in optB88-vdW and 0.16 (18%) in RPBE. On average rev-vdW-DF2 put the 7 from the gas 0.56 eV (77%) too low, the 5 splittings on the surface 0.29 eV (31%) too low and the 3 recombinations 0.28 eV (22%) too high. In rev-vdW-DF2, 29 differences between them of over 0.2 eV (0.87 on average) were 58% off, and 86% had the right sign. So rev-vdW-DF2 missed our pass mark (0.2 eV and 25%, with differences under 50% off and 85% right in sign). RPBE met it. Trends between faces are barely tested. No measured case had a halogen, a precursor or a large ligand, or was on Mo or a silicide.", "A random 162 steps were searched again on PET-MAD alone, about three times as hard and from another seed. In rev-vdW-DF2 its top was over 0.1 eV lower (about 14% of a typical barrier) in 24, and that much higher in 11. Only 10 of the lower ones were converged saddles that lead to the products, and those were at most 0.5 eV lower.", "As a test of the program alone, VASP made r²SCAN+rVV10 single points on the same structures for 1099 steps of smaller fragments without spin. Its barriers differed from our DFT code's by a mean 0.004 eV (0.6% of their mean size), and by at most 0.03."], "outcome": "The top is a saddle that was converged on DFT's forces, with a negative curvature along its mode. DFT relaxations from its two sides gave the structures before and after it. Those could stop at 0.05 eV/Å, so either may be a shelf and no true minimum.", "top_above_the_reactants_eV": {"rev-vdW-DF2": 0.83, "r²SCAN+rVV10": 0.82, "optB88-vdW": 0.85, "RPBE": 0.88, "range": "0.06 eV, 7% of their mean size (0.03 eV without RPBE)"}, "reaction_energy_eV": {"rev-vdW-DF2": -0.16, "r²SCAN+rVV10": -0.34, "optB88-vdW": -0.18, "RPBE": -0.11, "range": "0.23 eV, 116% of their mean size (0.18 eV without RPBE)", "signs": "agree"}, "rates": {"about": "By transition-state theory, at kT/h over the highest in free energy of the top and the two sides, with no tunnelling, diffusion or count of equivalent paths. Where two fragments meet, a constant is per site, and is to be multiplied by both coverages. The adsorbate's atoms vibrate harmonically on a rigid slab, with imaginary modes and those under 50 cm⁻¹ raised to that, which understates the entropy of what is loosely bound.", "°C": [200, 300, 400], "forward": {"rev-vdW-DF2_zero_point_change_to_the_top_eV": -0.04, "rev-vdW-DF2_prefactor_over_the_top_at_300_°C_per_s": "6.7e+12", "log10_rate_constant_per_s": {"rev-vdW-DF2": [4.4, 5.9, 7.0], "r²SCAN+rVV10": [4.6, 6.0, 7.1], "optB88-vdW": [4.2, 5.7, 6.8], "RPBE": [3.8, 5.4, 6.6], "range": [0.8, 0.6, 0.5], "range_without_RPBE": [0.4, 0.3, 0.3]}}, "backward": {"rev-vdW-DF2_zero_point_change_to_the_top_eV": -0.01, "rev-vdW-DF2_prefactor_over_the_top_at_300_°C_per_s": "6.4e+12", "log10_rate_constant_per_s": {"rev-vdW-DF2": [2.4, 4.2, 5.5], "r²SCAN+rVV10": [0.6, 2.7, 4.3], "optB88-vdW": [1.9, 3.8, 5.2], "RPBE": [2.4, 4.2, 5.5], "range": [1.8, 1.5, 1.2], "range_without_RPBE": [1.8, 1.5, 1.2]}}}, "in_rev-vdW-DF2": {"apart": {"CHC*": "C to 1 Ni and 2 Si; C to 1 Ni and 1 Si", "CH*": "C to 1 Ni and 2 Si", "C*": "C to 2 Ni and 2 Si"}, "along_the_path": {"before": {"eV_against_the_top_on_the_structures_mesh": -0.85, "parting_C1–C2_Å": 1.45, "bonded": "C to 1 Ni and 2 Si; C to 1 Ni and 1 Si"}, "top": {"eV_against_the_top_on_the_structures_mesh": 0.0, "parting_C1–C2_Å": 2.25, "bonded": "C to 2 Ni and 2 Si; C to 2 Ni and 1 Si"}, "after": {"eV_against_the_top_on_the_structures_mesh": -0.04, "parting_C1–C2_Å": 2.63, "bonded": "C to 2 Ni and 2 Si; C to 2 Ni and 1 Si"}}, "at_the_top": {"bonds_to_the_slab_Å": {"C1–Si(s)": [1.82, 1.84], "C1–Ni(s)": [1.96, 2.18], "C2–Si(s)": [1.87], "C2–Ni(s)": [1.99, 2.01]}, "own_bonds_Å": {"C2–H3": 1.1}, "bader_charge_e": -2.62, "bader_charges_e": {"C1": -1.74, "C2": -0.96, "H3": 0.07}, "work_function_eV": {"clean": 5.01, "with_it": 4.87}, "d_band_centre_of_the_bonded_atoms_when_clean_eV": -1.94, "largest_move_of_a_slab_atom_Å": 0.26, "wavenumbers_cm-1": "145 359 455 478 581 740 806 875 3011", "structure_Å": "C1 0.00 0.00 0.51; C2 1.21 1.83 1.02; H3 1.36 1.79 2.11; Ni(s) -0.20 -0.10 -1.65; Si(s) 0.41 -1.74 0.18; Si(s) -1.56 0.88 0.08; Ni(s) 1.90 0.21 0.09; Si(s) 0.49 3.27 0.08; Ni(s) 2.71 2.51 -0.14"}}, "doubts": ["Some of these results are doubtful; see the notes after them."], "notes_on_the_results": {"doubts": ["On a rigid slab the saddle has no imaginary mode, so its lowest one is left out of the rates."]}, "run_times": ["a search for a fragment's poses with the learned potential PET-MAD (83 atoms): 180 s on 16 vCPUs (Intel Xeon).", "a search for a step's saddles with the learned potential PET-MAD (83 atoms): 381 s on 16 vCPUs (AMD EPYC).", "rev-vdW-DF2 search for a saddle and its ends in our DFT code, with the learned potential PET-MAD choosing the steps (83 atoms): 608 s on 16 vCPUs (Intel Xeon).", "rev-vdW-DF2 relaxation of a slab in our DFT code (80 atoms): 40 s on 16 vCPUs (Intel Xeon).", "rev-vdW-DF2 single point on a slab in our DFT code, with a search for lower electronic states, 3 runs (80 to 83 atoms): 25 to 288 s each on 16 vCPUs (AMD EPYC, Intel Xeon).", "r²SCAN+rVV10 single point on a slab in our DFT code, with a search for lower electronic states, 2 runs (80 to 83 atoms): 243 to 318 s each on 16 vCPUs (Intel Xeon).", "optB88-vdW single point on a slab in our DFT code, with a search for lower electronic states, 2 runs (80 to 83 atoms): 48 to 74 s each on 16 vCPUs (Intel Xeon).", "RPBE single point on a slab in our DFT code, with a search for lower electronic states, 2 runs (80 to 83 atoms): 28 to 130 s each on 16 vCPUs (AMD EPYC, Intel Xeon).", "searches for saddles and their ends with a learned potential, and not DFT (83 atoms): 9 s on one shared H100.", "rev-vdW-DF2 force constants of an adsorbate by finite differences in our DFT code (83 atoms): 226 s on 16 vCPUs (AMD EPYC)."]}